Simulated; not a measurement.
{"formula": "Y2AuIn", "space_group": "Amm2", "property": "relaxed structure and formation energy", "method": {"name": "r²SCAN", "program": "our DFT code", "known_error": "On alloys and other crystals with few anions or none in our tests, it missed measured formation enthalpies by 0.05 eV per atom and volumes by 1.5% on average. Its competing phases and elements may have used any of our builds. Put on one zero, their energies agreed within 0.13 meV per atom in nine of ten, but about one magnetic run in fifty ended in another state."}, "notes": ["A learned potential took the relaxation's first steps, and DFT finished it. No distortion of lower symmetry was looked for, except any that an order of spins or orbitals brings, so the crystal may be unstable against one.", "The values with spin–orbit coupling rest on a further run, with no atom moved. All the others leave it out. In our tests on six compounds, our DFT code and VASP differed by 0.01 eV per atom on average in the coupling's effect on the formation energy.", "The hull is built from a list of measured and predicted phases of these elements, in the same method. Most of those were relaxed by a learned potential and then loosely by DFT, which in a few left the potential's cell as it was.", "In our tests the cohesive energies of 22 transition metals missed by 0.4 eV per atom on average, and a compound carries its elements' errors in proportion.", "The states at the Fermi level are averaged over about 0.1 eV.", "A label such as Y1 counts that element's sites, in the structure's order.", "The formation energy is relative to hcp Y (ferromagnetic in r²SCAN, unlike the real metal; the moments lower that metal by about 40 meV per Y atom), fcc Au and tetragonal In."], "structure": {"cell": {"a": 4.616, "b": 3.901, "c": 11.44}, "sites": [["Y", "2a", 0, 0, 0], ["Y", "2b", 0.5, 0, 0.2897], ["Au", "2a", 0, 0, 0.7325], ["In", "2b", 0.5, 0, 0.568]], "relaxed_in": "r²SCAN", "before_relaxation": {"source": "a calculated one from the Alexandria database", "space_group": "Amm2", "cell": {"a": 4.687, "b": 3.839, "c": 11.544}, "sites": [["Y", "2a", 0, 0, 0], ["Y", "2b", 0.5, 0, 0.2964], ["Au", "2a", 0, 0, 0.735], ["In", "2b", 0.5, 0, 0.5719]]}}, "values": {"formation_energy_eV_per_atom": -0.751, "energy_above_hull_meV_per_atom": 45, "cohesive_energy_eV_per_atom": 4.27, "band_gap_eV": 0.0, "states_at_fermi_level_per_eV_per_atom": 0.63, "unenhanced_sommerfeld_coefficient_mJ_per_K2_per_mol_of_atoms": 1.48, "density_g_per_cm3": 7.89, "volume_Å3_per_atom": 25.75, "magnetic_order": "none", "formation_energy_with_spin_orbit_eV_per_atom": -0.77, "band_gap_with_spin_orbit_eV": 0.0, "states_at_fermi_level_with_spin_orbit_per_eV_per_atom": 0.63, "dimensions_of_bonding": 3, "is_polar": true, "nearest_neighbours_Å": {"Au–In": 2.98, "Y–Au": 3.06}, "neighbours": {"Y1": "3 Au (1 at 3.06 and 2 at 3.30 Å), 4 In at 3.12 Å and 6 Y (4 at 3.86 and 2 at 3.90 Å)", "Y2": "4 Au at 3.09 Å, 3 In (1 at 3.18 and 2 at 3.20 Å) and 6 Y (4 at 3.86 and 2 at 3.90 Å)", "Au": "2 In at 2.98 Å and 7 Y (1 at 3.06, 4 at 3.09 and 2 at 3.30 Å)", "In": "2 Au at 2.98 Å and 7 Y (4 at 3.12, 1 at 3.18 and 2 at 3.20 Å)"}, "shortest_distances_of_other_pairs_Å": {"Au–Au": 3.9, "In–In": 3.9}, "lowest_mixture_of_other_formulas": [{"formula": "Y5Au2In4", "space_group": "Pbam", "share_of_atoms": 0.458, "formation_energy_eV_per_atom": -0.771, "structure_is_by_analogy": true}, {"formula": "YAu", "space_group": "Cmcm", "share_of_atoms": 0.333, "formation_energy_eV_per_atom": -0.957, "structure_is_from": "the Materials Project"}, {"formula": "Y3In2", "space_group": "I4/mcm", "share_of_atoms": 0.208, "formation_energy_eV_per_atom": -0.592, "structure_is_by_analogy": true}], "energy_above_that_mixture_meV_per_atom": 45}, "notes_on_the_results": {"notes": ["Another structure of this formula, one from Alexandria in space group P4/mmm, lies 17 meV per atom below the crystal. That structure has a formation energy of −0.768 eV per atom and 24.9 Å³ per atom, and is listed with 4 atoms in its primitive cell. On its own mesh of k-points, that structure's gap is zero in r²SCAN.", "No lower state came from starting with parallel or opposed spins."]}, "run_times": {"relaxation_and_ground_state": ["The learned potential PET-MAD, first guess at the structure, which DFT may not use (4 atoms): 15 s on 4 vCPUs (AMD EPYC).", "Our DFT code, r²SCAN single point, 10 runs: from 7 s (4 atoms, 324 k-points, light settings) to 48 s (8 atoms, 160 k-points, spin-polarised, light settings) on 4 vCPUs, summing to 3.5 min.", "Our DFT code, r²SCAN single point, 2 runs (8 atoms, 192 k-points, spin-polarised, light settings): 14 to 16 s each on 16 vCPUs (AMD EPYC).", "Our DFT code, r²SCAN relaxation (4 atoms, 420 k-points, 5 steps): 27 s on 4 vCPUs (Intel Xeon).", "Our DFT code, r²SCAN relaxation (4 atoms, 1,920 k-points, 6 steps): 23 s on 16 vCPUs (AMD EPYC).", "Our DFT code, r²SCAN single point with band energies (4 atoms, 480 k-points, bands at 318 k-points): 27 s on 4 vCPUs (Intel Xeon).", "Our DFT code, r²SCAN single point with density of states (4 atoms, 1,500 k-points): 43 s on 4 vCPUs (Intel Xeon).", "Our DFT code, r²SCAN+SOC single point with density of states (4 atoms, 1,500 k-points): 24 s on 16 vCPUs (AMD EPYC).", "Together these used 42 vCPU-minutes."]}}